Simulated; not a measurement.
{"formula": "LaInBr4", "space_group": "R-3m", "property": "spin–orbit splittings at the band edges", "method": {"name": "r²SCAN with spin–orbit coupling", "program": "dft", "known_error": "In our tests on 11 semiconductors with no atom heavier than tellurium, r²SCAN's split-off energies were typically 5% under the measured ones (in Carrier and Wei, arXiv:cond-mat/0403409), while its gaps are usually too narrow, and its spin splittings have had only one test against measurement (Sakano et al., arXiv:1205.3005)."}, "notes": ["The bands, and so the gap, were made self-consistent with spin–orbit coupling, with no atom moved.", "The crystal has an inversion, which with time reversal keeps every level twofold, so no band's spins are split.", "Coordinates of k are in the reciprocal axes of the conventional cell.", "The remaining notes are on the crystal's structure and ground state.", "The gap of a halide in r²SCAN+rVV10 is typically 25 to 35% too narrow, by our tests."], "caution": "The crystal's structure or ground state is in some doubt; see the notes after the results.", "values": {"r²SCAN_gap_without_the_coupling_eV": 2.71, "r²SCAN_gap_with_the_coupling_eV": 2.63, "valence_top_at": "near k = (0.39, 0.22, 0.5)", "conduction_bottom_at": "zone-boundary point k = (0, 0.5, 1)", "valence_spin_splitting_meV": 0, "valence_spin_splitting_coefficient_α_eV_Å": 0, "conduction_spin_splitting_meV": 0, "conduction_spin_splitting_coefficient_α_eV_Å": 0}, "structure": {"cell": {"a": 5.285, "c": 25.46}, "sites": [["La", "3a", 0, 0, 0], ["In", "3b", 0, 0, 0.5], ["Br", "6c", 0, 0, 0.1147], ["Br", "6c", 0, 0, 0.3638]], "relaxed_in": "r²SCAN+rVV10", "starting_structure": "a calculated one from the Alexandria database"}, "ground_state": {"method": "r²SCAN+rVV10", "program": "dft", "energy_above_hull_meV_per_atom": 78, "magnetic_order": "none"}, "notes_on_the_results": {"notes": ["Without the coupling, neither edge is a threefold level that lies clear of the other bands, so no split-off energy is given.", "The remaining notes are on the crystal's structure and ground state.", "The crystal's relaxation began in space group C2/m with 6 atoms in the primitive cell, and ended within 0.03 Å of the higher symmetry of space group R-3m.", "The crystal's strongest bonds, judged by their lengths, formed layers before its relaxation, and now form a three-dimensional network."]}, "run_times": {"this_property": ["r²SCAN single point, 2 runs (6 atoms): 4 s (196 k-points) and 6 s (49 k-points) on 4 vCPUs.", "r²SCAN single point with band energies, 2 runs (6 atoms, 49 k-points): 9 s (bands at 21 k-points) and 15 s (bands at 37 k-points) on 4 vCPUs (Intel Xeon).", "r²SCAN+SOC single point with band energies (6 atoms, 49 k-points, with a search for the band edges over many further k-points): 7 s on 16 vCPUs (Intel Xeon).", "Together these used 4.1 vCPU-minutes."]}}